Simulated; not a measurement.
{"formula": "Sr2Au3Ga4Bi", "space_group": "P-4m2", "property": "electric field gradients and quadrupole couplings", "method": {"name": "r²SCAN", "program": "dft", "known_error": "These runs use's own PAW data, which differ from the ground state's."}, "notes": ["Spin–orbit coupling is left out, which can move the gradients at and beside Au and Bi. In our tests it moved some heavy elements' by next to nothing, and Bi's in Bi₂Se₃ by over half."], "caution": "Some of these results are doubtful; see the notes after them.", "values": {"sites": {"Sr": {"Vzz_1e21_V_per_m2": 2.65, "asymmetry": 0.78, "isotope": "87Sr", "quadrupole_coupling_size_MHz": 19.5, "highest_NQR_line_MHz": 3.09}, "Au1": {"Vzz_1e21_V_per_m2": -12.0, "asymmetry": 0.0, "isotope": "197Au", "quadrupole_coupling_size_MHz": 158, "highest_NQR_line_MHz": 79.2}, "Au2": {"Vzz_1e21_V_per_m2": null}, "Ga1": {"Vzz_1e21_V_per_m2": -3.32, "asymmetry": 0.0, "isotope": "69Ga", "quadrupole_coupling_size_MHz": 13.7, "highest_NQR_line_MHz": 6.87}, "Ga2": {"Vzz_1e21_V_per_m2": -2.4, "asymmetry": 0.0, "isotope": "69Ga", "quadrupole_coupling_size_MHz": 9.91, "highest_NQR_line_MHz": 4.95}, "Ga3": {"Vzz_1e21_V_per_m2": 4.12, "asymmetry": 0.56, "isotope": "69Ga", "quadrupole_coupling_size_MHz": 17.0, "highest_NQR_line_MHz": 8.94}, "Bi": {"Vzz_1e21_V_per_m2": -47.3, "asymmetry": 0.0, "Vzz_axis": "along c", "isotope": "209Bi", "quadrupole_coupling_size_MHz": 483, "highest_NQR_line_MHz": 80.5}}}, "structure": {"cell": {"a": 4.546, "c": 11.048}, "sites": [["Sr", "2g", 0, 0.5, 0.2624], ["Au", "1a", 0, 0, 0], ["Au", "2g", 0, 0.5, 0.6191], ["Ga", "1c", 0.5, 0.5, 0.5], ["Ga", "1d", 0, 0, 0.5], ["Ga", "2g", 0, 0.5, 0.8474], ["Bi", "1b", 0.5, 0.5, 0]], "relaxed_in": "r²SCAN", "starting_structure": "a calculated one from the Alexandria database"}, "ground_state": {"method": "r²SCAN", "program": "dft", "energy_above_hull_meV_per_atom": 47, "magnetic_order": "none"}, "notes_on_the_results": {"notes": ["The gradients are for atoms at rest. Vzz is the tensor's principal value of largest size. A coupling is the size of eQVzz/h, for the isotope's tabulated quadrupole moment Q (Stone, IAEA, INDC(NDS)-0833, 2021, and for Bi arXiv:2503.19488). A site's number counts its element's sites in the structure's order.", "In 10²¹ V/m², Vzz comes out as −0.17 (asymmetry 0.99) at Au2. That isn't given as a value, since it changes much with the k-points.", "By Löwdin's projections in the DFT code, Bi's p orbital along the axis of Vzz holds 1.12 electrons, and the two across it 1.00 each on average. These counts move charge from anions to cations, so they compare only between sites with like neighbours, and to about 0.03 electron. In our tests an imbalance of under 0.2 electron followed the gradient poorly.", "The gradient at Au1 is less sure than the known error says. Those of linear gold(I) were 11 to 38% too small, and those of square-planar gold(III) up to 1.9 mm/s off, most of all where the measured one is near zero.", "At Sr, Au1, Ga1, Ga2 and Ga3, a coarser mesh of k-points may change the gradient by up to a quarter, or by 0.04 × 10²¹ V/m² where it is small.", "Where the asymmetry is near 1, Vzz's sign and axis say little."]}, "run_times": {"this_property": ["r²SCAN single point with electric field gradients (10 atoms, 1,690 k-points): 2.0 min on 4 vCPUs (Intel Xeon).", "r²SCAN single point with electric field gradients on a coarser k-mesh as a check (10 atoms, 784 k-points): 54 s on 4 vCPUs (Intel Xeon).", "r²SCAN single point (10 atoms, 384 k-points): 42 s on 4 vCPUs (AMD EPYC).", "Together these used 15 vCPU-minutes."]}}